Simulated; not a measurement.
{"formula": "Ru2ZnB", "space_group": "Cmcm", "property": "relaxed structure and formation energy", "method": {"name": "r²SCAN", "program": "dft", "known_error": "On alloys and other crystals with few anions or none in our tests, it missed measured formation enthalpies by 0.05 eV per atom and volumes by 1.5% on average. Its competing phases and elements may have used any of our builds. Put on one zero, their energies agreed within 0.13 meV per atom in nine of ten, but about one magnetic run in fifty ended in another state."}, "notes": ["A learned potential took the relaxation's first steps, and DFT finished it. No distortion of lower symmetry was looked for, except any that an order of spins or orbitals brings, so the crystal may be unstable against one.", "The hull is built from a list of measured and predicted phases of these elements, in the same method. Most of those were relaxed by a learned potential and then loosely by DFT, which in a few left the potential's cell as it was.", "In our tests the cohesive energies of 22 transition metals missed by 0.4 eV per atom on average, and a compound carries its elements' errors in proportion.", "The states at the Fermi level are averaged over about 0.1 eV.", "The formation energy is relative to hcp Ru, hcp Zn and α-rhombohedral B.", "Our list of phases has no other structure of this formula, so none was compared."], "values": {"formation_energy_eV_per_atom": -0.219, "energy_above_hull_meV_per_atom": 17, "cohesive_energy_eV_per_atom": 5.28, "band_gap_eV": 0.0, "states_at_fermi_level_per_eV_per_atom": 0.44, "unenhanced_sommerfeld_coefficient_mJ_per_K2_per_mol_of_atoms": 1.04, "density_g_per_cm3": 9.83, "volume_Å3_per_atom": 11.75, "magnetic_order": "none", "dimensions_of_bonding": 3, "is_polar": false, "nearest_neighbours_Å": {"Ru–B": 2.13, "Zn–B": 2.37}, "neighbours": {"Ru": "3 B (1 at 2.13 and 2 at 2.19 Å), 4 Zn (2 at 2.61 and 2 at 2.65 Å) and 6 Ru at 2.68 to 2.97 Å", "Zn": "1 B at 2.37 Å, 8 Ru (4 at 2.61 and 4 at 2.65 Å) and 4 Zn (2 at 2.88 and 2 at 2.95 Å)", "B": "6 Ru (2 at 2.13 and 4 at 2.19 Å) and 1 Zn at 2.37 Å"}, "lowest_mixture_of_other_formulas": [{"formula": "RuB", "space_group": "P-6m2", "share_of_atoms": 0.5, "formation_energy_eV_per_atom": -0.356, "structure_is_by_analogy": true}, {"formula": "RuZn3", "space_group": "I4/mmm", "share_of_atoms": 0.333, "formation_energy_eV_per_atom": -0.175, "structure_is_from": "the Materials Project"}, {"formula": "Ru", "share_of_atoms": 0.167}], "energy_above_that_mixture_meV_per_atom": 17}, "structure": {"cell": {"a": 2.878, "b": 11.087, "c": 5.891}, "sites": [["Ru", "8f", 0, 0.1478, 0.0023], ["Zn", "4c", 0, 0.5022, 0.25], ["B", "4c", 0, 0.2882, 0.25]], "relaxed_in": "r²SCAN", "before_relaxation": {"source": "a calculated one from the Alexandria database", "space_group": "Cmcm", "cell": {"a": 2.892, "b": 11.283, "c": 5.935}, "sites": [["Ru", "8f", 0, 0.1491, 0.0033], ["Zn", "4c", 0, 0.5018, 0.25], ["B", "4c", 0, 0.2885, 0.25]]}}, "notes_on_the_results": {"notes": ["No lower state came from starting with parallel or opposed spins."]}, "run_times": {"relaxation_and_ground_state": ["The learned potential PET-MAD, first guess at the structure, which DFT may not use (8 atoms): 18 s on 4 vCPUs (AMD EPYC).", "r²SCAN single point, 9 runs (8 atoms): from 6 s (400 k-points, light settings) to 18 s (400 k-points, spin-polarised, light settings) on 4 vCPUs (AMD EPYC), summing to 1.8 min.", "r²SCAN single point, 2 runs (16 atoms, 200 k-points, spin-polarised, light settings): 10 s each on 16 vCPUs (AMD EPYC).", "r²SCAN relaxation (8 atoms, 400 k-points, 6 steps): 7 s on 16 vCPUs (AMD EPYC).", "r²SCAN single point with band energies (8 atoms, 540 k-points, bands at 382 k-points): 6 s on 16 vCPUs (AMD EPYC).", "Together these used 17 vCPU-minutes."]}}